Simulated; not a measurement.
{"formula": "Ba3Er2P4S16", "space_group": "Pbcn", "property": "relaxed structure and ground state", "method": {"name": "LDA", "program": "our DFT code", "in_general": "The crystal is relaxed with density functional theory in our DFT code, a plane-wave PAW code, using LDA, the local density approximation, with spin. DFT starts from a learned potential's guess (PET-MAD or PET-OMat) where that lies near the starting structure, and from the starting structure too where the guess goes far. A few collinear magnetic orders are tried wherever a moment survives, and the relaxation keeps the starting symmetry unless such an order lowers it. All this is at 0 K, for perfectly ordered crystals, without zero-point energy, spin–orbit coupling, a Hubbard U or long-range dispersion forces.", "caveats": ["Holding 4f in the core can leave false steps in formation energy against La and Lu, which keep it in the valence. We haven't measured them in LDA. A frozen 4f shell overstates the lanthanides' contraction. In our r²SCAN tests against measured cells, insulators' volumes were typically 2% too large with Pr or Nd and 1 to 2% too small with Dy to Tm, against 0.5% too large with Y, La or Lu.", "Its PAW files were made for PBE, and in tests two programs' LDA formation energies typically differed by 0.01 eV per atom, and by 0.02 in oxides.", "Our PAW files hold the 4f electrons of Er in the core, as those of a trivalent ion, so its 4f moments and levels are left out unless a method treats that shell by name."]}, "notes": ["Er is calculated as trivalent, with its 4f electrons held in the core, so their moment and levels are left out. Its PAW file is pslibrary's, regenerated by Quantum ESPRESSO 7.5's atomic code with an added f projector that was set by agreement with VASP.", "Holding 4f in the core can leave false steps in formation energy against La and Lu, which keep it in the valence. We haven't measured them in LDA. A frozen 4f shell overstates the lanthanides' contraction. In our r²SCAN tests against measured cells, insulators' volumes were typically 2% too large with Pr or Nd and 1 to 2% too small with Dy to Tm, against 0.5% too large with Y, La or Lu."], "values": {"volume_Å3_per_atom": 22.92, "density_g_per_cm3": 4.01, "formation_energy_eV_per_atom": -1.244, "band_gap_eV": 2.17, "least_direct_gap_eV": 2.19, "magnetic_order_without_4f_moments": "none"}, "structure": {"cell": {"a": 18.595, "b": 10.02, "c": 12.302}, "sites": [["Ba", "4c", 0, 0.1202, 0.25], ["Ba", "8d", 0.2281, 0.2154, 0.6142], ["Er", "8d", 0.074, 0.3715, 0.8873], ["P", "8d", 0.1031, 0.4944, 0.1393], ["P", "8d", 0.1309, 0.0573, 0.9529], ["S", "8d", 0.0136, 0.3856, 0.0974], ["S", "8d", 0.0294, 0.1188, 0.9145], ["S", "8d", 0.0684, 0.3158, 0.6698], ["S", "8d", 0.1466, 0.0651, 0.1186], ["S", "8d", 0.1506, 0.1261, 0.3938], ["S", "8d", 0.1533, 0.4316, 0.2737], ["S", "8d", 0.1709, 0.4955, 0.5113], ["S", "8d", 0.194, 0.2074, 0.8874]], "relaxed_in": "LDA", "starting_structure": "a measured one from the Crystallography Open Database", "before_relaxation": {"space_group": "Pbcn", "cell": {"a": 19.078, "b": 10.241, "c": 12.568}, "sites": [["Ba", "4c", 0, 0.1194, 0.25], ["Ba", "8d", 0.2274, 0.2111, 0.6118], ["Er", "8d", 0.0734, 0.3715, 0.8872], ["P", "8d", 0.1023, 0.4947, 0.1401], ["P", "8d", 0.1311, 0.062, 0.9516], ["S", "8d", 0.0155, 0.3874, 0.0987], ["S", "8d", 0.0315, 0.1196, 0.9151], ["S", "8d", 0.0689, 0.3196, 0.6696], ["S", "8d", 0.1469, 0.0697, 0.1135], ["S", "8d", 0.15, 0.1176, 0.3943], ["S", "8d", 0.1518, 0.4326, 0.2702], ["S", "8d", 0.1676, 0.4948, 0.5137], ["S", "8d", 0.192, 0.2083, 0.8853]]}}, "measured": ["The calculation began from the structure of COD 4000671 (Klawitter et al., Chemistry of Materials, 2005, doi:10.1021/cm051860n)."], "notes_on_the_results": {"notes": ["Relaxed Ba₃Er₂P₄S₁₆: space group Pbcn, 100 atoms in the primitive cell, 22.92 Å³ per atom, 4.01 g/cm³", "Neighbours: Ba1 has 8 S at 3.18 to 3.31 Å [distorted BaS₈ cube]. Ba2 has 9 S at 3.16 to 3.42 Å. Er has 8 S at 2.68 to 2.93 Å. P1 and P2 have 4 S at 2.00 to 2.07 Å. S1 and S3 have 1 P at 2.04 to 2.06 Å, 2 Er at 2.74 to 2.93 Å and 1 Ba at 3.21 to 3.26 Å. S2 and S6 have 1 P at 2.00 to 2.04 Å, 1 Er at 2.68 to 2.83 Å and 1 Ba at 3.18 to 3.30 Å. S4 has 1 P at 2.06 Å and 3 Ba (1 at 3.19, 1 at 3.20 and 1 at 3.22 Å). S5 has 1 P at 2.01 Å and 2 Ba at 3.20 and 3.31 Å. S7 and S8 have 1 P at 2.02 to 2.07 Å, 1 Er at 2.71 to 2.77 Å and 2 Ba at 3.16 to 3.42 Å. The shortest Ba–P distance is 3.74 Å.", "Formation energy: −1.244 eV per atom, from bcc Ba (space group Im-3m), hcp Er (space group P6_3/mmc), black P (space group Cmce; measured enthalpies usually start from red P or else from white P, which lies higher) and orthorhombic S₈ (space group Fddd).", "Magnetism: no moments survive from a start with parallel spins. Er's 4f moment is left out, since its 4f electrons are held in the core.", "Band gap (LDA): 2.17 eV, indirect, from Γ to a point near k = (0, 0.25, 0.25). At their nearest, the two edges' k-points lie 0.20 Å⁻¹ apart. The least direct gap is 2.19 eV, at a point near k = (0, 0, 0.17). Here k is in the reciprocal axes of the conventional cell."]}, "run_times": {"this_calculation": ["The learned potential PET-OMat, first guess at the structure, which DFT may not use (100 atoms): 16 s on 4 vCPUs (AMD EPYC).", "Our DFT code, LDA single point, 2 runs (100 atoms): 1.9 min (16 k-points) and 4.2 min (4 k-points, spin-polarised) on 16 vCPUs (Intel Xeon).", "Our DFT code, LDA relaxation (100 atoms, 4 k-points, 9 steps): 9.1 min on 16 vCPUs (Intel Xeon).", "Our DFT code, LDA single point with band energies, 2 runs (100 atoms, 4 k-points): 6.6 min (bands at 20 k-points) and 13 min (bands at 37 k-points) on 16 vCPUs (Intel Xeon).", "Together these used 9.3 vCPU-hours."]}}